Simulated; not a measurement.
{"material": "amorphous SiO₂/largely crystalline HfO₂ with an oxide layer of 50% Dy and 50% Sn", "family": "dipole layers between amorphous silica and largely crystalline hafnia", "design": {"dopant": "Sn", "codopant": "Dy", "share": 50}, "added_cations_1e14_per_cm2": {"Dy": 3.63, "Sn": 3.63}, "method": "Learned potentials made this structure. NEP89 quenched the two films, and PET-MAD relaxed them, and then, with every mass set to 25 u, melted the middle of the stack at 5000 K, held it at 3200 K for 4.5 ps, cooled it to 1400 K in 9 ps and then to 100 K, and relaxed it. r²SCAN in our DFT code at 500 eV (PAW, Γ point, dipole correction) then relaxed it for up to 12 steps, towards 0.12 eV/Å. Atoms tagged 0 stayed where the potentials put them, and those tagged 2 moved as one body. The undoped stacks' and crystalline oxides' values were calculated beforehand in our DFT code, with the same PAW files. A threshold shift is the vacuum step of a blank, which is the same stack with a layer of HfO₂, less this stack's. The learned potential is poor for open 4f shells, so it melted Y in place of Dy, and only the DFT relaxation tells the two apart. There Dy is trivalent, with its 4f electrons held in the core, so their levels are left out of the gap.", "check_against_measurements": "This method missed its check: for six elements, differences between mean shifts were 0.32 V off, where 0.25 was allowed and predicting no change gives 0.44. That supports a large change's direction, and not its size. The other quantities are unchecked. Measured with Dy alone, in other stacks: about −0.25 V from a 1 nm cap, of which an unknown share reached the interface (Van Elshocht et al., Journal of Vacuum Science and Technology B 27, 209, 2009). No measured shift was compared for Sn.", "limits": "There is no silicon channel, gate metal or fixed charge, and the layer was put at the interface by hand. The potentials have no explicit long-range electrostatics. PET-MAD's energies favour large dipoles more than r²SCAN's do, so it probably exaggerates differences between layers. The slab's free faces can set its gap. The melt's height is fixed by an assumed volume for each oxide, which the added thickness mostly repeats.", "note": "This is one small glass. Its step scatters from glass to glass by 0.6 to 1.2 V, depending on the layer, so only the mean of many is a prediction. A state's shares are as our DFT code divides it among the atoms, and another division would give other shares.", "caution": "Some of these results are doubtful; see the notes after them.", "zero_of_the_shifts": "The blank only adds HfO₂ to HfO₂, which should shift nothing, yet its vacuum step lies 0.26 ± 0.05 V from that of the stack with no layer, for an unknown cause. So the zero of these shifts is unsure by about that much, and those from the blank were mostly more negative than the measured ones. This layer's mean shift is negative from the blank and positive from the stack with no layer, so the calculation doesn't show which way it moves a threshold.", "threshold_shift_of_all_cells_V": {"mean": -0.231, "standard_error": 0.069, "cells": 121, "mean_from_the_stack_with_no_layer": 0.03}, "r2SCAN": {"vacuum_step_hafnia_less_silica_eV": -1.742, "slab_gap_eV": 3.236, "highest_filled_state_shares": {"O": 0.96, "Si": 0.0, "Hf": 0.03, "Dy": 0.01, "Sn": 0.01}, "lowest_empty_state_shares": {"O": 0.59, "Si": 0.02, "Hf": 0.05, "Dy": 0.03, "Sn": 0.3}, "threshold_shift_V": 0.04, "largest_force_left_eV_per_angstrom": 0.076, "dopants": {"Dy": {"effective_coordination_number": 5.52, "oxygen_bond_angstrom": 2.291, "share_of_its_oxygens_on_Si": 0.2, "share_of_its_oxygens_on_Hf": 0.75}, "Sn": {"effective_coordination_number": 4.66, "oxygen_bond_angstrom": 2.019, "share_of_its_oxygens_on_Si": 0.5, "share_of_its_oxygens_on_Hf": 0.38}}, "Si_O_Si_bridges": 43, "oxygens_on_one_Si": 10, "O_O_bonds": 0}, "structure_from_the_learned_potentials": {"cell_angstrom": [10.5, 10.5, 29.0], "elements": "O O O O O Si Si Si Si O Si Si O O O O O O O O Si Si O O Si Si O O O O Si O O Si Si O O Si O O Si Si Si Si O Si O O O O O O Si Si O O O Si O O O O O Si O O O O O Si O O Hf O Hf Hf Hf Hf O O O O O O O O O O O Hf O O O O O O O O O O O O O O Hf Hf Hf O O O O O Hf Hf Hf O O O O O Hf Hf Hf Hf Hf Hf O Hf O Hf Hf O O O O O Hf Hf O O Hf O O O O O O Dy O O O O Sn Sn Dy O O Sn Dy Sn O Dy O O O O", "tags": "0110100111100100111001010110001111000011111110111000011100000000001110012211112111212112212221211212122112122121212112121221222211221111212221121111111111111111111111", "positions_angstrom": [[1.5, 6.109, 8.511], [10.411, 0.144, 13.55], [9.362, 5.824, 12.439], [9.453, 1.032, 5.184], [3.792, 6.399, 12.509], [4.208, 8.184, 6.189], [9.647, 2.476, 5.979], [0.004, 9.071, 13.91], [10.399, 6.854, 11.676], [4.674, 10.128, 11.077], [8.226, 4.529, 9.325], [3.072, 6.487, 8.378], [7.533, 4.379, 7.88], [9.697, 2.527, 14.249], [8.498, 3.562, 5.565], [2.8, 2.696, 7.503], [2.32, 1.532, 9.895], [9.795, 3.499, 16.737], [2.634, 8.46, 11.361], [9.347, 2.106, 7.542], [7.524, 4.675, 6.294], [10.018, 1.59, 12.968], [7.769, 8.031, 7.623], [3.343, 2.887, 12.006], [6.704, 9.218, 7.652], [10.458, 6.437, 8.751], [6.248, 0.184, 16.08], [3.265, 4.152, 5.419], [8.193, 6.123, 5.909], [9.105, 8.671, 5.383], [2.268, 1.742, 11.532], [5.464, 1.76, 13.189], [9.108, 0.647, 9.696], [3.549, 9.584, 12.066], [9.963, 10.041, 5.695], [0.976, 9.902, 5.176], [5.645, 8.907, 6.468], [2.952, 1.328, 8.368], [6.594, 1.121, 10.295], [0.765, 2.141, 12.038], [4.792, 7.276, 13.437], [2.814, 6.843, 11.32], [8.116, 1.595, 10.585], [4.738, 3.191, 12.816], [9.728, 5.011, 8.932], [2.338, 2.895, 5.946], [8.638, 1.47, 12.102], [3.548, 6.517, 9.921], [7.48, 5.594, 10.283], [3.351, 7.867, 7.542], [0.69, 3.065, 5.814], [9.98, 10.101, 7.318], [4.397, 5.188, 6.057], [5.441, 0.108, 9.766], [5.976, 9.237, 9.094], [5.719, 4.2, 12.071], [5.934, 4.643, 5.854], [2.359, 10.478, 5.791], [3.961, 5.355, 7.625], [3.424, 9.337, 5.369], [2.252, 0.192, 7.423], [2.692, 1.472, 5.196], [4.458, 0.77, 8.631], [8.807, 7.499, 6.516], [10.143, 7.243, 7.379], [4.354, 6.725, 5.442], [10.102, 7.261, 10.117], [8.272, 3.13, 10.13], [2.62, 0.372, 12.369], [9.003, 0.622, 8.099], [7.481, 0.161, 7.669], [10.498, 8.208, 12.54], [3.94, 5.024, 23.395], [5.09, 3.273, 23.82], [7.813, 8.583, 19.67], [5.818, 3.32, 18.292], [8.299, 8.085, 16.405], [0.236, 3.342, 18.553], [10.34, 3.283, 23.824], [1.421, 10.227, 19.951], [9.297, 7.949, 18.338], [3.981, 9.226, 16.905], [2.648, 3.28, 23.771], [9.184, 10.088, 19.955], [5.411, 5.024, 22.006], [6.65, 10.309, 20.046], [9.55, 6.516, 16.178], [5.41, 8.526, 22.004], [10.337, 10.282, 23.819], [5.588, 10.47, 18.106], [7.895, 10.28, 23.77], [7.937, 8.53, 21.812], [5.411, 1.527, 22.001], [4.508, 1.71, 17.887], [2.645, 10.277, 23.767], [9.3, 3.228, 20.024], [0.912, 0.18, 16.748], [2.689, 1.532, 21.812], [4.658, 4.766, 16.992], [2.688, 8.531, 21.807], [7.561, 4.825, 14.141], [5.087, 10.276, 23.816], [5.085, 6.774, 23.819], [6.471, 2.989, 16.046], [2.671, 8.578, 19.64], [1.276, 10.282, 22.294], [3.019, 1.756, 19.458], [7.938, 5.028, 21.814], [10.336, 6.779, 23.82], [3.962, 6.922, 19.158], [7.893, 6.783, 23.77], [3.292, 1.334, 15.325], [6.529, 3.276, 22.294], [8.307, 1.45, 19.79], [1.279, 3.283, 22.296], [1.903, 4.957, 18.098], [7.145, 6.74, 20.178], [7.94, 1.532, 21.813], [6.552, 8.599, 18.004], [7.897, 3.28, 23.771], [2.949, 5.23, 19.769], [3.938, 8.525, 23.392], [9.188, 8.529, 23.398], [8.158, 4.957, 19.709], [6.525, 6.776, 22.295], [9.191, 5.029, 23.398], [2.644, 6.781, 23.763], [3.943, 1.526, 23.395], [7.101, 1.595, 18.175], [0.513, 6.42, 17.496], [6.526, 10.278, 22.294], [0.16, 8.531, 22.008], [1.618, 3.293, 20.205], [6.774, 3.276, 20.16], [7.154, 4.76, 18.056], [4.146, 3.548, 19.57], [9.192, 1.532, 23.399], [10.454, 9.878, 18.301], [0.161, 1.535, 22.008], [2.689, 5.026, 21.81], [1.274, 6.78, 22.291], [1.463, 8.836, 14.655], [3.951, 10.238, 19.42], [0.159, 5.03, 22.006], [8.799, 10.015, 17.037], [4.27, 8.863, 13.373], [9.854, 1.452, 18.39], [8.687, 1.609, 16.349], [4.423, 3.76, 14.399], [1.27, 5.262, 15.722], [4.638, 6.623, 14.924], [6.302, 7.125, 12.876], [2.49, 10.051, 15.852], [5.995, 4.952, 15.38], [4.935, 7.219, 17.157], [9.172, 8.676, 14.734], [6.82, 6.707, 16.174], [7.263, 5.503, 12.235], [9.797, 4.725, 14.825], [5.275, 1.575, 15.131], [1.424, 8.246, 17.992], [2.734, 3.765, 16.245], [1.617, 6.795, 20.233], [1.968, 2.346, 17.886], [9.961, 5.34, 18.826], [1.377, 6.142, 11.6]]}, "structure_after_r2SCAN": {"cell_angstrom": [10.5, 10.5, 29.0], "elements": "O O O O O Si Si Si Si O Si Si O O O O O O O O Si Si O O Si Si O O O O Si O O Si Si O O Si O O Si Si Si Si O Si O O O O O O Si Si O O O Si O O O O O Si O O O O O Si O O Hf O Hf Hf Hf Hf O O O O O O O O O O O Hf O O O O O O O O O O O O O O Hf Hf Hf O O O O O Hf Hf Hf O O O O O Hf Hf Hf Hf Hf Hf O Hf O Hf Hf O O O O O Hf Hf O O Hf O O O O O O Dy O O O O Sn Sn Dy O O Sn Dy Sn O Dy O O O O", "tags": "0110100111100100111001010110001111000011111110111000011100000000001110012211112111212112212221211212122112122121212112121221222211221111212221121111111111111111111111", "positions_angstrom": [[1.5, 6.109, 8.511], [10.48, 0.326, 13.502], [9.296, 6.043, 12.372], [9.453, 1.032, 5.184], [3.688, 6.522, 12.506], [4.208, 8.184, 6.189], [9.647, 2.476, 5.979], [-0.005, 9.234, 13.752], [10.356, 7.019, 11.589], [4.692, 10.206, 11.083], [8.232, 4.567, 9.311], [3.072, 6.487, 8.378], [7.533, 4.379, 7.88], [9.679, 2.701, 14.121], [8.498, 3.562, 5.565], [2.8, 2.696, 7.503], [2.293, 1.559, 9.856], [9.716, 3.716, 16.544], [2.621, 8.57, 11.257], [9.347, 2.106, 7.542], [7.524, 4.675, 6.294], [10.022, 1.732, 12.881], [7.769, 8.031, 7.623], [3.316, 3.016, 11.885], [6.704, 9.218, 7.652], [10.462, 6.444, 8.735], [6.322, 0.391, 15.858], [3.265, 4.152, 5.419], [8.193, 6.123, 5.909], [9.105, 8.671, 5.383], [2.246, 1.854, 11.465], [5.502, 1.981, 13.019], [9.117, 0.685, 9.692], [3.503, 9.694, 12.002], [9.963, 10.041, 5.695], [0.976, 9.902, 5.176], [5.645, 8.907, 6.468], [2.952, 1.328, 8.368], [6.604, 1.155, 10.247], [0.744, 2.287, 11.935], [4.717, 7.418, 13.368], [2.763, 6.947, 11.274], [8.111, 1.639, 10.557], [4.715, 3.38, 12.662], [9.744, 5.016, 8.94], [2.338, 2.895, 5.946], [8.628, 1.509, 12.071], [3.54, 6.549, 9.919], [7.494, 5.7, 10.19], [3.351, 7.867, 7.542], [0.69, 3.065, 5.814], [9.98, 10.101, 7.318], [4.397, 5.188, 6.057], [5.455, 0.128, 9.751], [5.981, 9.242, 9.1], [5.646, 4.413, 11.89], [5.934, 4.643, 5.854], [2.359, 10.478, 5.791], [3.961, 5.355, 7.625], [3.424, 9.337, 5.369], [2.252, 0.192, 7.423], [2.692, 1.472, 5.196], [4.458, 0.77, 8.631], [8.807, 7.499, 6.516], [10.143, 7.243, 7.379], [4.354, 6.725, 5.442], [10.062, 7.352, 10.024], [8.25, 3.19, 10.148], [2.591, 0.489, 12.313], [9.003, 0.622, 8.099], [7.481, 0.161, 7.669], [10.492, 8.423, 12.355], [3.976, 5.226, 23.143], [5.126, 3.475, 23.568], [7.877, 8.784, 19.428], [5.812, 3.5, 18.086], [8.311, 8.276, 16.186], [0.24, 3.55, 18.297], [10.376, 3.485, 23.572], [1.475, 10.45, 19.707], [9.367, 8.148, 18.111], [4.047, 9.402, 16.666], [2.684, 3.482, 23.519], [9.235, 10.293, 19.72], [5.447, 5.226, 21.754], [6.697, 10.498, 19.805], [9.58, 6.735, 15.956], [5.446, 8.728, 21.752], [10.373, 10.484, 23.567], [5.628, 10.657, 17.874], [7.931, 10.482, 23.517], [7.973, 8.732, 21.56], [5.448, 1.729, 21.749], [4.526, 1.886, 17.658], [2.682, 10.479, 23.514], [9.313, 3.432, 19.769], [1.008, 0.378, 16.534], [2.726, 1.734, 21.56], [4.646, 4.946, 16.844], [2.724, 8.733, 21.555], [7.512, 4.954, 13.977], [5.124, 10.478, 23.564], [5.121, 6.976, 23.567], [6.444, 3.166, 15.867], [2.708, 8.772, 19.404], [1.312, 10.484, 22.042], [3.01, 1.937, 19.198], [7.975, 5.23, 21.562], [10.372, 6.981, 23.568], [3.99, 7.116, 18.963], [7.93, 6.985, 23.518], [3.31, 1.459, 15.095], [6.565, 3.478, 22.042], [8.352, 1.642, 19.547], [1.315, 3.485, 22.044], [1.907, 5.169, 17.859], [7.177, 6.945, 19.921], [7.976, 1.734, 21.561], [6.616, 8.799, 17.762], [7.934, 3.482, 23.519], [2.964, 5.418, 19.52], [3.974, 8.727, 23.14], [9.225, 8.731, 23.145], [8.159, 5.151, 19.455], [6.561, 6.978, 22.043], [9.228, 5.231, 23.146], [2.68, 6.983, 23.51], [3.98, 1.728, 23.143], [7.121, 1.787, 17.956], [0.521, 6.642, 17.294], [6.563, 10.48, 22.042], [0.196, 8.733, 21.755], [1.625, 3.489, 19.954], [6.791, 3.478, 19.924], [7.139, 4.954, 17.812], [4.147, 3.723, 19.354], [9.228, 1.734, 23.146], [10.505, 10.09, 18.053], [0.198, 1.737, 21.756], [2.725, 5.228, 21.558], [1.31, 6.982, 22.039], [1.425, 8.916, 14.517], [3.995, 10.407, 19.175], [0.196, 5.232, 21.753], [8.852, 10.205, 16.804], [4.171, 8.995, 13.346], [9.887, 1.648, 18.141], [8.644, 1.802, 16.134], [4.405, 3.944, 14.241], [1.252, 5.426, 15.497], [4.606, 6.767, 14.85], [6.206, 7.292, 12.749], [2.529, 10.175, 15.604], [5.993, 5.124, 15.246], [4.991, 7.414, 16.995], [9.114, 8.858, 14.49], [6.85, 6.887, 15.958], [7.194, 5.687, 12.114], [9.784, 4.915, 14.648], [5.273, 1.746, 14.944], [1.483, 8.451, 17.751], [2.743, 3.981, 16.013], [1.629, 6.988, 19.977], [1.988, 2.573, 17.63], [9.956, 5.546, 18.589], [1.315, 6.271, 11.544]]}, "notes_on_the_results": {"known_limit": "Where our DFT code holds a lanthanide's 4f shell in the core, it uses pslibrary's PAW files with an added f projector. That projector was set by agreement with VASP, so a repeat in VASP isn't wholly independent. "}, "run_times": ["melt and quench of 2 cells with the learned potential PET-MAD, 64 runs (166 atoms): 2,540 to 7,335 s each on 4 vCPUs (AMD EPYC, Intel Xeon).", "r²SCAN relaxation in our DFT code, 127 runs (166 atoms): 110 to 2,167 s each on 16 vCPUs (AMD EPYC, Intel Xeon).", "HSE06 single point in our DFT code, 3 runs (166 atoms): 571 to 743 s each on 16 vCPUs (AMD EPYC)."]}